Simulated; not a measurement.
{"formula": "Mo3N2", "space_group": "R-3c", "property": "band gap", "method": {"name": "HSE06, without phonons or spin–orbit coupling", "program": "dft", "known_error": "In our tests HSE06 closed several narrow gaps, of up to 0.3 eV, and an optical one of 0.75 eV. A zero can also be false where the real crystal has a lower symmetry."}, "notes": ["The calculation keeps the crystal's symmetry, so it could miss a gap that needs orbitals or charges to order, or atoms to pair."], "caution": "The crystal's structure or ground state is in some doubt; see the notes after the results.", "structure": {"cell": {"a": 5.003, "c": 15.681}, "sites": [["Mo", "18e", 0.3335, 0, 0.25], ["N", "12c", 0, 0, 0.1625]], "relaxed_in": "r²SCAN", "starting_structure": "a calculated one from the Alexandria database"}, "values": {"band_gap_eV": 0.0}, "ground_state": {"method": "r²SCAN", "program": "dft", "energy_above_hull_meV_per_atom": 93, "band_gap_eV": 0.0, "magnetic_order": "none"}, "notes_on_the_results": {"notes": ["The remaining notes are on the crystal's structure and ground state.", "Another structure of this formula, one from OQMD in space group R-3m, lies 78 meV per atom below the crystal."]}, "run_times": {"this_property": ["HSE06 single point with band energies (10 atoms, 196 k-points, bands at 12 k-points): 37 s on 16 vCPUs (AMD EPYC).", "HSE06 single point (10 atoms, 196 k-points): 18 s on 16 vCPUs (AMD EPYC).", "Together these used 15 vCPU-minutes."]}}